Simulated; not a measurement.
{"formula": "K2NaCu2Cl6", "space_group": "C2/m", "property": "magnetic ground state among collinear orders", "method": {"name": "r²SCAN+rVV10", "program": "dft", "known_error": "On oxides and halides that come out as metals without a U in our tests, it told rightly whether a magnet has a net moment or is an antiferromagnet in 25 of 44, and gave moments to 32 of 38 that have no magnetic order. Its competing phases and elements may have used any of our builds. Put on one zero, their energies agreed within 0.13 meV per atom in nine of ten, but about one magnetic run in fifty ended in another state."}, "notes": ["The moments are spins alone, and a site's is that within a sphere whose radius is about 0.4 of its atom's shortest bond.", "A label such as Cl2 counts that element's sites, in the structure's order.", "r²SCAN binds monovalent Cu in halides too weakly against divalent Cu and the metal, by 0.3 to 0.5 eV for each Cu atom in our tests against measurement. So it makes the real CuCl, CuBr and CuI unstable, and halides with less Cu too stable.", "Without a U, r²SCAN+rVV10 can turn an insulating oxide or halide with moments into a metal.", "r²SCAN+rVV10 can give a metal moments that are too large, or that the real one lacks, and can choose the wrong order."], "caution": "Some of these results are doubtful; see the notes after them.", "values": {"magnetic_order": "ferromagnetic", "kind_of_order_is_decided_in_this_method": false, "net_moment_μB_per_formula_unit": 1.0, "magnetisation_T": 0.041, "site_moments_μB": {"Cu": 0.33, "Cl2": 0.05}, "spin_polarisation_at_fermi_level_percent": -100, "whole_band_gap_of_the_insulating_spin_eV": 4.01, "list_of_orders": [{"order": "spins opposed in all of the Cu–Cu pairs at 2.83 Å, all at 4.97 Å and none at 5.85 Å", "energy_meV_per_magnetic_atom": -0.1}, {"order": "spins opposed in all of the Cu–Cu pairs at 2.83 Å, none at 4.97 Å and all at 5.85 Å", "energy_meV_per_magnetic_atom": -0.1}, {"order": "parallel spins", "energy_meV_per_magnetic_atom": 0}, {"order": "spins opposed in none of the Cu–Cu pairs at 2.83 Å, all at 4.97 Å and all at 5.85 Å", "energy_meV_per_magnetic_atom": 0.1}]}, "structure": {"cell": {"a": 12.478, "b": 6.977, "c": 7.415, "beta": 118.58}, "sites": [["K", "4i", 0.2238, 0, 0.7005], ["Na", "2a", 0, 0, 0], ["Cu", "4i", 0.4469, 0, 0.2831], ["Cl", "4i", 0.249, 0, 0.1387], ["Cl", "8j", 0.0623, 0.251, 0.3168]], "relaxed_in": "r²SCAN+rVV10", "starting_structure": "a calculated one from the Alexandria database"}, "ground_state": {"method": "r²SCAN+rVV10", "program": "dft", "energy_above_hull_meV_per_atom": 56}, "notes_on_the_results": {"notes": ["By their coarse meshes of k-points, the list's energies can be several meV off.", "The polarisation is averaged over about 0.1 eV, and is negative since it favours the minority spin.", "The magnetic order is undecided, since the lowest states are too close to rank with confidence. One of them has opposed spins and no net moment, and the values are for another.", "This is the lowest state found from 14 collinear starts. The list's distances and energies, per Cu, are from rougher runs with fewer k-points, on the structure relaxed from parallel spins. With the full k-points, and relaxed only where that promised a gain, the best other state lies 1.3 meV per Cu higher. The list leaves out further states, from +0.3 up.", "The ground state's Fermi level lies about 0.2 eV above a gap of about 0.4 eV, with 1 electron between them for every 11 atoms, and about 0.2 eV below a gap of about 3.1 eV, with 1 hole between them for every 11 atoms. It is a half-metal, with its gap in the majority spin."]}}